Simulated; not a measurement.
{"defect": "a vacancy of As", "place": "7.7 Å into the GaAs from interface 1, the (001) interface of GaAs under In₀.₅Ga₀.₅P", "stack": "In₀.₅Ga₀.₅P on GaAs(001)", "series": ["the As vacancy in a stack of In₀.₅Ga₀.₅P on GaAs(001), by its depth at interface 1, the (001) interface of GaAs under In₀.₅Ga₀.₅P"], "model": "The clean cell has 192 atoms and is 11.3 × 11.3 Å in the plane. It repeats 18 Å of GaAs and 16 Å of In₀.₅Ga₀.₅P, with no vacuum. The cell is a coherent (001) superlattice of 18 Å of GaAs and 16 Å of In₀.₅Ga₀.₅P, with GaAs's r²SCAN lattice constant in the plane (a = 5.668 Å). The In₀.₅Ga₀.₅P is compressed by 0.2%. An alloy is ordered, so that each site's four neighbours have their sublattice's mean composition, and its band edges differ somewhat from a random one's. Both interfaces have Ga–P bonds. It was built from the ideal lattices, and r²SCAN relaxed its atoms and its period.", "method": "Plane-wave PAW DFT in our DFT code, with waves that fade out about a cutoff of 510 eV and end at 561, the one k-point (¼, ¼, ¼) and 0.01 eV of Gaussian smearing. The meta-GGA r²SCAN and the screened hybrid HSE06 each relaxed all the atoms, at a fixed lattice. The learned potential PET-MAD, which knows no charge, relaxed 70 starts near this site and proposed 32 forms. Rough neutral single points, and then the relaxed states' orbitals, suggested which charges could be stable with the Fermi level between about -0.2 and 1.5 eV on HSE06's scale below. No charge past ±4 was tried, nor past ±2 in a cell that differs from the clean one only by an O atom or an added H. r²SCAN relaxed the likeliest forms, and some that were built by rule, with the charge +3, +2, +1, 0, −1, −2, −3 or −4. In each charge that it held, it also relaxed any new form among the lowest two that another learned potential found from those forms and 32 or more distortions. That search had two rounds, whose starts and forms are counted together, repeats included. The second had more and other distortions, and handed up to twice as many forms to r²SCAN. HSE06 relaxed the lowest of them and further starts, with the charge +3, +2, +1, 0, −1, −2 or −3. Each charge's lowest state was then solved again, in every functional, with a free spin and a search for lower electronic states. A charge counts only if it stays at the defect. Its periodic images are removed by this study's own solution of Komsa and Pasquarello's model, with a Gaussian charge and a fitted dipole between layers of calculated permittivity, lined up at the far atoms. As a check, HSE06 relaxed each state again in a cell of twice the area, without that search. A layer's band edges are calculated apart, in the same functional on a k-mesh, and lined up by the potential at its inner atoms. They are the bulk material's, and lack a thin layer's confinement, though a monolayer's are those of the lone sheet. A crystal's have r²SCAN's shift from spin–orbit coupling, which nothing else has, and a glass's lie in the tails of its bands. No energy has vibrations or temperature.", "known_errors": "Against 10 measured levels of dangling bonds at Si and SiC under SiO₂, HSE06 was 0.58 eV off on average (28% of the gap). That failed our check, as it did no better between like cases than predicting no change. On Si its +1/0 levels were on average 0.31 eV too low (28%), and its 0/−1 levels 0.13 eV too high (12%). On SiC those of a C adatom over a second-layer C, which may not be the measured centre, were 2.01 eV too high (62%). Against 46 measured levels of main-group defects in bulk crystals, placed in the middle of such stacks' channels, HSE06 gave a value for 43, and was 0.13 eV off on average (7% of the gap). That missed our marks, but beat predicting no change between like cases. Against 24 measured levels of transition metals placed likewise, HSE06 was 0.18 eV off on average (13% of the gap). That passed our check. Against 7 measured valence offsets of heterojunctions, HSE06 was 0.12 eV off on average (23% of their size). That missed our marks, but beat predicting no change between like cases. HSE06's isotropic hyperfine couplings were a median of 22% from 9 measured ones. That missed our marks, but beat predicting no change between like cases. A 4×4 k-mesh moved r²SCAN's formation energies of seven defects by up to 0.03 eV (about 1%) in a stack on Si that is 12 Å wide, and a Si vacancy's by 0.18 eV (about 5%) in one of 11 Å. The search for forms had one round unless the method says two, and it can miss a lower one, above all in a glass. After one round, a harder search put some charge over 0.1 eV lower in r²SCAN in 18 of 70 random defects, by 0.55 eV on average (19% of those formation energies) and up to 1.3. After two, a third round did so in 8 of 50 others, by 0.47 eV on average (23% of those formation energies) and up to 1.0. A state with fewer than two unpaired electrons had our DFT code's light search for lower electronic states, and its standard one lowered none of 180 such states. In 139 defects, VASP's r²SCAN levels on the same structures differed by 0.02 eV on average (0.8% of the first layer's HSE06 gap).", "notes": ["In HSE06's charge −2 and −3 a neighbouring Ga has moved into the vacant site and left its own, which makes another defect. So a level between such a charge and another joins two different defects.", "A cell of twice the area moves HSE06's energy of charge −2 by +0.25 eV and −3 by +0.21 eV, so the values aren't converged to better than that.", "At a level outside the gap of GaAs, one of the two charges would in time give its carrier to those bands. It stays at the defect here, since this thin cell's gap is wider or its own atoms hold it."], "conventions": "Edges, levels and orbitals count from each functional's own valence edge of GaAs, where that layer comes nearest to the defect. A formation energy has the Fermi level there, and exchanges atoms with grey As. A solid element has its r²SCAN structure, with rVV10 for As, a dense k-mesh, and no spin unless it's Cr, Mn, Fe, Co or Ni. Atoms keep their numbers in the clean stack. The near atoms' places count from the defect's centre, with z across the layers. Each is at its periodic image nearest that, so a bond may cross the cell's edge. An IAO charge is an atom's charge in our DFT code's intrinsic atomic orbitals. A distortion includes any shift of whole layers against each other, which so small a cell can exaggerate.", "the_site_in_the_clean_stack_in_HSE06": {"atoms": [{"atom": "As57", "bonds_angstrom": ["Ga 2.454", "Ga 2.455", "Ga 2.456", "Ga 2.457"], "bond_angles_degrees": [109.4, 109.4, 109.4, 109.5, 109.5, 109.6], "iao_charge": -0.08}], "distances_between_its_neighbours_angstrom": [4.01, 4.01, 4.01, 4.01, 4.01, 4.01]}, "band_edges_eV": {"HSE06": {"GaAs": {"valence": 0.0, "conduction": 1.25}, "In₀.₅Ga₀.₅P": {"valence": -0.35, "conduction": 1.4}}, "HISS": {"GaAs": {"valence": 0.0, "conduction": 1.62}, "In₀.₅Ga₀.₅P": {"valence": -0.38, "conduction": 1.76}}, "TASK": {"GaAs": {"valence": 0.0, "conduction": 1.56}, "In₀.₅Ga₀.₅P": {"valence": -0.33, "conduction": 1.79}}, "r²SCAN": {"GaAs": {"valence": 0.0, "conduction": 0.85}, "In₀.₅Ga₀.₅P": {"valence": -0.31, "conduction": 1.05}}, "G₀W₀ from HSE06, in the bulk crystal, on HSE06's scale, with no like correction to the defect's levels": {"known_error": "G₀W₀'s edges aren't shown to be better than the hybrids'. It has no vertex terms or vibrations, its gap of Si is 1.41 eV, or 26% over the 1.12 measured at room temperature, and a start from r²SCAN made seven crystals' gaps 6 to 15% narrower.", "GaAs": {"valence": -0.58, "conduction": 0.91}, "In₀.₅Ga₀.₅P": {"valence": -0.95, "conduction": 1.04}}}, "lowest held charges as the Fermi level rises through the gap of GaAs": {"HSE06": ["+1", "−1", "−3"], "HISS": ["+3", "+1", "−1", "−3"], "TASK": ["+1", "−1", "−3"], "r²SCAN": ["+1", "−1", "−3"]}, "charge_transition_levels": [{"charges": "+3/+2", "eV": {"HSE06": 0.09, "HISS": 0.27, "TASK": -0.07, "r²SCAN": -0.16}, "against GaAs": {"in the gap": ["HSE06", "HISS"], "under the valence edge": ["TASK", "r²SCAN"]}, "in_HSE06": {"both_charges_can_be_the_lowest": false, "mass_weighted_distortion_angstrom_root_u": 5.1, "from the edges of GaAs, eV": {"over_valence": 0.09, "under_conduction": 1.16}, "from the edges of In₀.₅Ga₀.₅P, eV": {"over_valence": 0.44, "under_conduction": 1.31}, "at the fixed atoms of charge +3": {"vertical_level_eV": 0.42, "relaxation_energy_eV": 0.33}, "at the fixed atoms of charge +2": {"vertical_level_eV": -0.33, "relaxation_energy_eV": 0.42}, "eV in a cell of twice the area": 0.13}}, {"charges": "+3/+1", "eV": {"HSE06": -0.07, "HISS": 0.17, "TASK": -0.25, "r²SCAN": -0.29}, "against GaAs": {"under the valence edge": ["HSE06", "TASK", "r²SCAN"], "in the gap": ["HISS"]}, "in_HSE06": {"both_charges_can_be_the_lowest": true, "mass_weighted_distortion_angstrom_root_u": 14.6, "from the edges of GaAs, eV": {"over_valence": -0.07, "under_conduction": 1.32}, "from the edges of In₀.₅Ga₀.₅P, eV": {"over_valence": 0.28, "under_conduction": 1.47}, "eV in a cell of twice the area": -0.05}}, {"charges": "+2/+1", "eV": {"HSE06": -0.23, "HISS": 0.07, "TASK": -0.42, "r²SCAN": -0.41}, "against GaAs": {"under the valence edge": ["HSE06", "TASK", "r²SCAN"], "in the gap": ["HISS"]}, "in_HSE06": {"both_charges_can_be_the_lowest": false, "mass_weighted_distortion_angstrom_root_u": 11.5, "from the edges of GaAs, eV": {"over_valence": -0.23, "under_conduction": 1.48}, "from the edges of In₀.₅Ga₀.₅P, eV": {"over_valence": 0.12, "under_conduction": 1.64}, "at the fixed atoms of charge +2": {"vertical_level_eV": 0.42, "relaxation_energy_eV": 0.65}, "eV in a cell of twice the area": -0.22}}, {"charges": "+1/0", "eV": {"HSE06": 0.75, "HISS": 1.0, "TASK": 0.66, "r²SCAN": 0.48}, "against GaAs": {"in the gap": ["HSE06", "HISS", "TASK", "r²SCAN"]}, "in_HSE06": {"both_charges_can_be_the_lowest": false, "from the edges of GaAs, eV": {"over_valence": 0.75, "under_conduction": 0.5}, "from the edges of In₀.₅Ga₀.₅P, eV": {"over_valence": 1.11, "under_conduction": 0.65}, "at the fixed atoms of charge +1": {"vertical_level_eV": 1.16, "relaxation_energy_eV": 0.41}, "at the fixed atoms of charge 0": {"vertical_level_eV": 0.37, "relaxation_energy_eV": 0.39}, "eV in a cell of twice the area": 0.83}}, {"charges": "+1/−1", "eV": {"HSE06": 0.68, "HISS": 0.97, "TASK": 0.62, "r²SCAN": 0.45}, "against GaAs": {"in the gap": ["HSE06", "HISS", "TASK", "r²SCAN"]}, "in_HSE06": {"both_charges_can_be_the_lowest": true, "mass_weighted_distortion_angstrom_root_u": 14.2, "note": "The two charges differ in their bonds, so the distortion and any relaxation energy include that rebonding, which may have a barrier.", "from the edges of GaAs, eV": {"over_valence": 0.68, "under_conduction": 0.56}, "from the edges of In₀.₅Ga₀.₅P, eV": {"over_valence": 1.04, "under_conduction": 0.72}, "eV in a cell of twice the area": 0.66}}, {"charges": "0/−1", "eV": {"HSE06": 0.62, "HISS": 0.94, "TASK": 0.57, "r²SCAN": 0.43}, "against GaAs": {"in the gap": ["HSE06", "HISS", "TASK", "r²SCAN"]}, "in_HSE06": {"both_charges_can_be_the_lowest": false, "mass_weighted_distortion_angstrom_root_u": 11.7, "note": "The two charges differ in their bonds, so the distortion and any relaxation energy include that rebonding, which may have a barrier.", "from the edges of GaAs, eV": {"over_valence": 0.62, "under_conduction": 0.63}, "from the edges of In₀.₅Ga₀.₅P, eV": {"over_valence": 0.97, "under_conduction": 0.79}, "at the fixed atoms of charge 0": {"vertical_level_eV": 1.11, "relaxation_energy_eV": 0.5}, "at the fixed atoms of charge −1": {"vertical_level_eV": 0.12, "relaxation_energy_eV": 0.5}, "eV in a cell of twice the area": 0.49}}, {"charges": "−1/−2", "eV": {"HSE06": 1.18, "HISS": 1.25, "TASK": 1.01, "r²SCAN": 0.75}, "against GaAs": {"in the gap": ["HSE06", "HISS", "TASK", "r²SCAN"]}, "in_HSE06": {"both_charges_can_be_the_lowest": false, "mass_weighted_distortion_angstrom_root_u": 19.1, "note": "The two charges differ in their bonds, so the distortion and any relaxation energy include that rebonding, which may have a barrier.", "from the edges of GaAs, eV": {"over_valence": 1.18, "under_conduction": 0.07}, "from the edges of In₀.₅Ga₀.₅P, eV": {"over_valence": 1.53, "under_conduction": 0.23}, "at the fixed atoms of charge −1": {"vertical_level_eV": 1.62, "relaxation_energy_eV": 0.44}, "at the fixed atoms of charge −2": {"vertical_level_eV": 0.39, "relaxation_energy_eV": 0.79}, "eV in a cell of twice the area": 1.44}}, {"charges": "−1/−3", "eV": {"HSE06": 0.95, "HISS": 1.03, "TASK": 0.8, "r²SCAN": 0.63}, "against GaAs": {"in the gap": ["HSE06", "HISS", "TASK", "r²SCAN"]}, "in_HSE06": {"both_charges_can_be_the_lowest": true, "mass_weighted_distortion_angstrom_root_u": 21.5, "note": "The two charges differ in their bonds, so the distortion and any relaxation energy include that rebonding, which may have a barrier.", "from the edges of GaAs, eV": {"over_valence": 0.95, "under_conduction": 0.3}, "from the edges of In₀.₅Ga₀.₅P, eV": {"over_valence": 1.3, "under_conduction": 0.45}, "eV in a cell of twice the area": 1.06}}, {"charges": "−2/−3", "eV": {"HSE06": 0.72, "HISS": 0.81, "TASK": 0.58, "r²SCAN": 0.51}, "against GaAs": {"in the gap": ["HSE06", "HISS", "TASK", "r²SCAN"]}, "in_HSE06": {"both_charges_can_be_the_lowest": false, "mass_weighted_distortion_angstrom_root_u": 3.3, "from the edges of GaAs, eV": {"over_valence": 0.72, "under_conduction": 0.53}, "from the edges of In₀.₅Ga₀.₅P, eV": {"over_valence": 1.07, "under_conduction": 0.68}, "at the fixed atoms of charge −2": {"vertical_level_eV": 1.0, "relaxation_energy_eV": 0.28}, "at the fixed atoms of charge −3": {"vertical_level_eV": 0.57, "relaxation_energy_eV": 0.15}, "eV in a cell of twice the area": 0.68}}], "U = E(q+1) + E(q−1) − 2E(q), in eV, by q": {"+2": {"HSE06": -0.32, "HISS": -0.2, "TASK": -0.36, "r²SCAN": -0.24}, "+1": {"HSE06": 0.98, "HISS": 0.93, "TASK": 1.09, "r²SCAN": 0.89}, "0": {"HSE06": -0.14, "HISS": -0.07, "TASK": -0.09, "r²SCAN": -0.06}, "−1": {"HSE06": 0.56, "HISS": 0.31, "TASK": 0.44, "r²SCAN": 0.33}, "−2": {"HSE06": -0.46, "HISS": -0.44, "TASK": -0.43, "r²SCAN": -0.24}}, "charge_states": [{"charge": "+3", "formation_energy_eV": {"HSE06": 3.15, "HISS": 3.0, "r²SCAN": 3.83}, "in_HSE06": {"net_spin_moment_mu_B": 0, "atoms": [{"atom": "Ga49", "bonds_angstrom": {"As47": 2.389, "As41": 2.389, "As63": 2.397}, "bond_angles_degrees": [118.0, 118.7, 118.7], "iao_charge": 0.25, "iao_charge_in_the_clean_stack": 0.08}, {"atom": "Ga66", "bonds_angstrom": {"As74": 2.39, "As79": 2.39, "As64": 2.4}, "bond_angles_degrees": [118.4, 118.4, 118.7], "iao_charge": 0.24, "iao_charge_in_the_clean_stack": 0.08}, {"atom": "Ga69", "bonds_angstrom": {"As77": 2.391, "As73": 2.392, "As61": 2.401}, "bond_angles_degrees": [118.3, 118.6, 118.7], "iao_charge": 0.24, "iao_charge_in_the_clean_stack": 0.08}, {"atom": "Ga54", "bonds_angstrom": {"As42": 2.391, "As45": 2.391, "As62": 2.399}, "bond_angles_degrees": [118.1, 118.7, 118.7], "iao_charge": 0.25, "iao_charge_in_the_clean_stack": 0.08}], "distances_across_the_defect_angstrom": {"Ga66–Ga69": 4.86, "Ga49–Ga54": 4.87, "Ga49–Ga66": 4.89, "Ga66–Ga54": 4.9, "Ga49–Ga69": 4.9, "Ga69–Ga54": 4.9}, "largest_move_of_a_host_atom_angstrom": {"within 5 Å": 0.54, "beyond": 0.08}, "localised_orbitals": [{"eV": 0.45, "spin": "both", "filling": 0.0, "share_on_the_near_atoms": 0.69, "largest_shares": {"Ga66": 0.15, "Ga69": 0.15, "Ga49": 0.11, "Ga54": 0.11}}, {"eV": 1.21, "spin": "both", "filling": 0.0, "share_on_the_near_atoms": 0.57, "largest_shares": {"Ga54": 0.2, "Ga49": 0.18, "Ga52": 0.04, "Ga55": 0.04}}, {"eV": 1.37, "spin": "both", "filling": 0.0, "share_on_the_near_atoms": 0.39, "largest_shares": {"Ga49": 0.07, "Ga54": 0.07, "Ga69": 0.05, "Ga66": 0.04}}], "included_correction_for_periodic_images_eV": 0.36, "near_atoms_angstrom": {"Ga49": [-1.72, -1.72, -1.74], "Ga66": [-1.72, 1.72, 1.74], "Ga69": [1.72, -1.72, 1.75], "Ga54": [1.72, 1.73, -1.74], "As61": [2.86, -2.85, -0.03], "As63": [-2.86, -2.86, 0.04], "As64": [-2.85, 2.86, -0.04], "As62": [2.86, 2.86, 0.04], "As74": [0.05, 2.85, 2.88], "As41": [0.04, -2.85, -2.89], "As77": [2.85, 0.06, 2.89], "As47": [-2.86, 0.04, -2.89], "As45": [2.86, -0.04, -2.89], "As42": [-0.04, 2.86, -2.89], "As79": [-2.87, -0.04, 2.89], "As73": [-0.04, -2.87, 2.89], "Ga37": [1.4, -1.4, -4.35]}}, "change of HSE06's formation energy in a cell of twice the area, eV": -0.01}, {"charge": "+2", "formation_energy_eV": {"HSE06": 3.24, "HISS": 3.27, "r²SCAN": 3.66}, "in_HSE06": {"net_spin_moment_mu_B": 1, "atoms": [{"atom": "Ga49", "bonds_angstrom": {"As47": 2.402, "As41": 2.402, "As63": 2.403}, "bond_angles_degrees": [115.8, 117.0, 117.0], "iao_charge": 0.19, "iao_charge_in_the_clean_stack": 0.08}, {"atom": "Ga66", "bonds_angstrom": {"As79": 2.419, "As74": 2.42, "As64": 2.432}, "bond_angles_degrees": [113.0, 113.2, 113.7], "iao_charge": 0.1, "iao_charge_in_the_clean_stack": 0.08}, {"atom": "Ga69", "bonds_angstrom": {"As73": 2.419, "As77": 2.419, "As61": 2.432}, "bond_angles_degrees": [113.1, 113.4, 114.2], "iao_charge": 0.1, "iao_charge_in_the_clean_stack": 0.08}, {"atom": "Ga54", "bonds_angstrom": {"As42": 2.403, "As45": 2.403, "As62": 2.404}, "bond_angles_degrees": [116.1, 117.1, 117.1], "iao_charge": 0.2, "iao_charge_in_the_clean_stack": 0.08}], "distances_across_the_defect_angstrom": {"Ga66–Ga69": 4.26, "Ga49–Ga66": 4.46, "Ga49–Ga69": 4.47, "Ga66–Ga54": 4.47, "Ga69–Ga54": 4.49, "Ga49–Ga54": 4.64}, "largest_move_of_a_host_atom_angstrom": {"within 5 Å": 0.39, "beyond": 0.05}, "hirshfeld_spins": {"Ga66": 0.21, "Ga69": 0.2, "Ga49": 0.09, "Ga54": 0.08}, "hyperfine_couplings_MHz": [{"atom": "Ga66", "isotope": "Ga-69", "isotropic": 217.0, "principal_values": [176.3, 176.8, 298.0]}, {"atom": "Ga69", "isotope": "Ga-69", "isotropic": 200.1, "principal_values": [160.8, 161.3, 278.2]}, {"atom": "Ga49", "isotope": "Ga-69", "isotropic": 23.2, "principal_values": [9.4, 9.6, 50.7]}, {"atom": "Ga54", "isotope": "Ga-69", "isotropic": 22.8, "principal_values": [9.9, 10.1, 48.5]}], "localised_orbitals": [{"eV": -0.33, "spin": "up", "filling": 1.0, "share_on_the_near_atoms": 0.71, "largest_shares": {"Ga66": 0.18, "Ga69": 0.17, "Ga49": 0.08, "Ga54": 0.07}}, {"eV": 0.41, "spin": "down", "filling": 0.0, "share_on_the_near_atoms": 0.73, "largest_shares": {"Ga66": 0.17, "Ga69": 0.17, "Ga49": 0.1, "Ga54": 0.1}}, {"eV": 1.17, "spin": "up", "filling": 0.0, "share_on_the_near_atoms": 0.59, "largest_shares": {"Ga54": 0.2, "Ga49": 0.18, "Ga52": 0.04, "Ga55": 0.04}}, {"eV": 1.28, "spin": "up", "filling": 0.0, "share_on_the_near_atoms": 0.64, "largest_shares": {"Ga49": 0.18, "Ga54": 0.15, "Ga66": 0.06, "Ga69": 0.05}}], "included_correction_for_periodic_images_eV": 0.16, "near_atoms_angstrom": {"Ga66": [-1.5, 1.5, 1.54], "Ga69": [1.51, -1.51, 1.55], "Ga49": [-1.63, -1.63, -1.62], "Ga54": [1.64, 1.65, -1.63], "As61": [2.82, -2.82, -0.01], "As64": [-2.82, 2.83, -0.01], "As74": [0.04, 2.83, 2.86], "As77": [2.83, 0.04, 2.86], "As41": [0.04, -2.84, -2.86], "As47": [-2.84, 0.04, -2.86], "As79": [-2.84, -0.02, 2.86], "As73": [-0.02, -2.85, 2.86], "As45": [2.85, -0.03, -2.86], "As63": [-2.86, -2.85, 0.04], "As42": [-0.03, 2.85, -2.86], "As62": [2.86, 2.86, 0.04], "Ga37": [1.41, -1.4, -4.32]}}, "change of HSE06's formation energy in a cell of twice the area, eV": 0.02}, {"charge": "+1", "formation_energy_eV": {"HSE06": 3.01, "HISS": 3.34, "r²SCAN": 3.25}, "in_HSE06": {"net_spin_moment_mu_B": 0, "atoms": [{"atom": "Ga49", "bonds_angstrom": {"As63": 2.496, "As47": 2.503, "As41": 2.601}, "bond_angles_degrees": [97.3, 97.4, 104.7], "iao_charge": 0.0, "iao_charge_in_the_clean_stack": 0.08}, {"atom": "Ga66", "bonds_angstrom": {"As79": 2.494, "As64": 2.506, "As74": 2.6}, "bond_angles_degrees": [97.1, 97.2, 104.8], "iao_charge": -0.01, "iao_charge_in_the_clean_stack": 0.08}, {"atom": "Ga69", "bonds_angstrom": {"As73": 2.399, "As77": 2.402, "As61": 2.404}, "bond_angles_degrees": [115.6, 117.1, 117.6], "iao_charge": 0.2, "iao_charge_in_the_clean_stack": 0.08}, {"atom": "Ga54", "bonds_angstrom": {"As45": 2.396, "As42": 2.397, "As62": 2.401}, "bond_angles_degrees": [116.8, 117.8, 118.0], "iao_charge": 0.23, "iao_charge_in_the_clean_stack": 0.08}], "distances_across_the_defect_angstrom": {"Ga49–Ga66": 2.96, "Ga49–Ga69": 4.06, "Ga66–Ga69": 4.07, "Ga49–Ga54": 4.13, "Ga66–Ga54": 4.14, "Ga69–Ga54": 4.74}, "largest_move_of_a_host_atom_angstrom": {"within 5 Å": 0.53, "beyond": 0.16}, "localised_orbitals": [{"eV": 1.14, "spin": "both", "filling": 0.0, "share_on_the_near_atoms": 0.59, "largest_shares": {"Ga54": 0.13, "Ga49": 0.12, "Ga66": 0.08, "Ga69": 0.06}}, {"eV": 1.38, "spin": "both", "filling": 0.0, "share_on_the_near_atoms": 0.6, "largest_shares": {"Ga54": 0.16, "Ga66": 0.12, "Ga49": 0.1, "As79": 0.04}}, {"eV": 1.58, "spin": "both", "filling": 0.0, "share_on_the_near_atoms": 0.62, "largest_shares": {"Ga69": 0.28, "Ga54": 0.06, "As73": 0.04}}], "included_correction_for_periodic_images_eV": 0.05, "near_atoms_angstrom": {"Ga49": [-1.35, -1.05, -1.05], "Ga66": [-1.36, 1.04, 1.06], "Ga69": [1.62, -1.66, 1.66], "Ga54": [1.67, 1.7, -1.68], "As74": [-0.06, 2.62, 2.66], "As41": [-0.06, -2.63, -2.65], "As47": [-2.81, 0.03, -2.77], "As63": [-2.8, -2.78, 0.02], "As64": [-2.81, 2.78, -0.01], "As79": [-2.81, -0.02, 2.79], "As77": [2.85, 0.02, 2.85], "As61": [2.86, -2.85, -0.03], "As45": [2.86, -0.02, -2.86], "As62": [2.87, 2.87, 0.03], "As42": [-0.04, 2.89, -2.87], "As73": [-0.04, -2.9, 2.87], "Ga37": [1.36, -1.41, -4.24]}}, "change of HSE06's formation energy in a cell of twice the area, eV": 0.04, "higher_forms_without_the_electronic_search": {"r²SCAN": [{"eV_higher": 0.03, "net_spin_moment_mu_B": 0}, {"eV_higher": 0.12, "net_spin_moment_mu_B": 0}]}}, {"charge": "0", "formation_energy_eV": {"HSE06": 3.76, "HISS": 4.34, "r²SCAN": 3.73}, "in_HSE06": {"net_spin_moment_mu_B": 1, "atoms": [{"atom": "Ga49", "bonds_angstrom": {"As63": 2.488, "As47": 2.498, "As41": 2.594}, "bond_angles_degrees": [98.2, 98.4, 106.5], "iao_charge": 0.01, "iao_charge_in_the_clean_stack": 0.08}, {"atom": "Ga66", "bonds_angstrom": {"As64": 2.521, "As79": 2.558, "As74": 2.651}, "bond_angles_degrees": [92.7, 95.2, 100.8], "iao_charge": 0.0, "iao_charge_in_the_clean_stack": 0.08}, {"atom": "Ga69", "bonds_angstrom": {"As61": 2.402, "As77": 2.403, "As73": 2.408}, "bond_angles_degrees": [116.3, 116.5, 117.5], "iao_charge": 0.2, "iao_charge_in_the_clean_stack": 0.08}, {"atom": "Ga54", "bonds_angstrom": {"As62": 2.466, "As42": 2.485, "As45": 2.503}, "bond_angles_degrees": [104.5, 104.6, 107.7], "iao_charge": -0.01, "iao_charge_in_the_clean_stack": 0.08}], "distances_across_the_defect_angstrom": {"Ga49–Ga66": 2.89, "Ga66–Ga54": 3.39, "Ga49–Ga54": 3.67, "Ga66–Ga69": 4.0, "Ga49–Ga69": 4.11, "Ga69–Ga54": 4.22}, "largest_move_of_a_host_atom_angstrom": {"within 5 Å": 0.67, "beyond": 0.18}, "hirshfeld_spins": {"Ga54": 0.32, "Ga49": 0.1, "As62": 0.06, "As42": 0.05}, "hyperfine_couplings_MHz": [{"atom": "Ga54", "isotope": "Ga-69", "isotropic": 1856.4, "principal_values": [1793.3, 1795.9, 1980.1]}, {"atom": "Ga49", "isotope": "Ga-69", "isotropic": 845.3, "principal_values": [826.2, 832.7, 876.8]}, {"atom": "As63", "isotope": "As-75", "isotropic": 172.5, "principal_values": [160.6, 164.6, 192.2]}, {"atom": "As62", "isotope": "As-75", "isotropic": 151.1, "principal_values": [133.1, 138.5, 181.7]}], "localised_orbitals": [{"eV": 0.38, "spin": "up", "filling": 1.0, "share_on_the_near_atoms": 0.65, "largest_shares": {"Ga54": 0.25, "Ga49": 0.09, "As62": 0.06, "Ga66": 0.05}}, {"eV": 1.13, "spin": "down", "filling": 0.0, "share_on_the_near_atoms": 0.62, "largest_shares": {"Ga54": 0.2, "Ga49": 0.12, "Ga66": 0.06, "As62": 0.05}}, {"eV": 1.42, "spin": "up", "filling": 0.0, "share_on_the_near_atoms": 0.59, "largest_shares": {"Ga66": 0.14, "Ga49": 0.13, "Ga54": 0.05, "As74": 0.04}}, {"eV": 1.54, "spin": "down", "filling": 0.0, "share_on_the_near_atoms": 0.57, "largest_shares": {"Ga66": 0.11, "Ga49": 0.11, "Ga54": 0.1, "As79": 0.04}}], "included_correction_for_periodic_images_eV": 0.0, "near_atoms_angstrom": {"Ga66": [-1.26, 1.01, 0.92], "Ga49": [-1.4, -1.08, -1.07], "Ga54": [1.3, 1.4, -1.27], "Ga69": [1.65, -1.65, 1.64], "As74": [-0.05, 2.63, 2.63], "As41": [-0.06, -2.64, -2.65], "As79": [-2.76, 0.01, 2.73], "As45": [2.78, 0.05, -2.77], "As64": [-2.78, 2.78, -0.03], "As47": [-2.82, 0.04, -2.79], "As63": [-2.83, -2.81, 0.01], "As42": [0.0, 2.85, -2.82], "As62": [2.85, 2.85, -0.01], "As77": [2.87, 0.04, 2.84], "As61": [2.87, -2.86, -0.04], "As73": [-0.03, -2.88, 2.85], "Ga37": [1.39, -1.38, -4.19]}}, "change of HSE06's formation energy in a cell of twice the area, eV": 0.12, "higher_forms_without_the_electronic_search": {"r²SCAN": [{"eV_higher": 0.12, "net_spin_moment_mu_B": 1}]}}, {"charge": "−1", "formation_energy_eV": {"HSE06": 4.38, "HISS": 5.28, "r²SCAN": 4.16}, "in_HSE06": {"net_spin_moment_mu_B": 0, "atoms": [{"atom": "Ga49", "bonds_angstrom": {"As63": 2.473, "As47": 2.492, "As41": 2.685, "Ga66": 2.796}, "bond_angles_degrees": [95.4, 95.6, 102.6, 103.8, 107.3, 148.1], "iao_charge": 0.01, "iao_charge_in_the_clean_stack": 0.08}, {"atom": "Ga66", "bonds_angstrom": {"As79": 2.478, "As64": 2.49, "As74": 2.697, "Ga49": 2.796}, "bond_angles_degrees": [94.5, 95.4, 103.2, 103.6, 107.2, 148.6], "iao_charge": 0.03, "iao_charge_in_the_clean_stack": 0.08}, {"atom": "Ga69", "bonds_angstrom": {"As77": 2.48, "As61": 2.491, "As73": 2.703, "Ga54": 2.796}, "bond_angles_degrees": [94.1, 95.4, 103.0, 103.6, 107.4, 149.1], "iao_charge": 0.04, "iao_charge_in_the_clean_stack": 0.08}, {"atom": "Ga54", "bonds_angstrom": {"As62": 2.476, "As45": 2.493, "As42": 2.685, "Ga69": 2.796}, "bond_angles_degrees": [95.6, 95.7, 102.5, 103.7, 107.4, 147.9], "iao_charge": 0.01, "iao_charge_in_the_clean_stack": 0.08}], "distances_across_the_defect_angstrom": {"Ga69–Ga54": 2.8, "Ga49–Ga66": 2.8, "Ga66–Ga69": 3.57, "Ga49–Ga69": 3.59, "Ga66–Ga54": 3.6, "Ga49–Ga54": 3.64}, "new_bonds_angstrom": {"Ga49–Ga66": 2.8, "Ga54–Ga69": 2.8}, "largest_move_of_a_host_atom_angstrom": {"within 5 Å": 0.63, "beyond": 0.19}, "localised_orbitals": [{"eV": 0.15, "spin": "both", "filling": 1.0, "share_on_the_near_atoms": 0.56, "largest_shares": {"Ga54": 0.08, "Ga49": 0.08, "Ga66": 0.05, "Ga69": 0.05}}, {"eV": 1.65, "spin": "both", "filling": 0.0, "share_on_the_near_atoms": 0.53, "largest_shares": {"Ga69": 0.12, "Ga54": 0.12, "Ga49": 0.04, "As42": 0.04}}, {"eV": 1.69, "spin": "both", "filling": 0.0, "share_on_the_near_atoms": 0.57, "largest_shares": {"Ga66": 0.14, "Ga49": 0.12, "As41": 0.05, "Ga69": 0.04}}], "included_correction_for_periodic_images_eV": 0.01, "near_atoms_angstrom": {"Ga69": [1.5, -0.96, 0.99], "Ga66": [-1.5, 0.97, 0.99], "Ga49": [-1.5, -1.02, -0.98], "Ga54": [1.51, 1.02, -0.98], "As74": [-0.09, 2.61, 2.61], "As41": [-0.09, -2.62, -2.6], "As73": [0.11, -2.62, 2.6], "As42": [0.09, 2.63, -2.6], "As61": [2.85, -2.8, -0.03], "As64": [-2.84, 2.8, -0.03], "As47": [-2.86, 0.02, -2.79], "As77": [2.86, 0.04, 2.8], "As45": [2.87, -0.02, -2.8], "As79": [-2.87, -0.02, 2.8], "As63": [-2.86, -2.83, 0.02], "As62": [2.87, 2.83, 0.02], "Ga37": [1.39, -1.42, -4.15]}}, "change of HSE06's formation energy in a cell of twice the area, eV": -0.01, "higher_forms_without_the_electronic_search": {"HSE06": [{"eV_higher": 0.05, "net_spin_moment_mu_B": 0, "new_bonds_angstrom": {"Ga49–Ga66": 2.66, "Ga54–Ga66": 2.65}, "broken_bonds_angstrom": {"Ga66–As74": 2.87, "Ga66–As79": 2.9}}], "r²SCAN": [{"eV_higher": 0.18, "net_spin_moment_mu_B": 0, "new_bonds_angstrom": {"Ga49–Ga54": 2.78}}, {"eV_higher": 0.22, "net_spin_moment_mu_B": 0, "new_bonds_angstrom": {"Ga49–Ga54": 2.59, "Ga49–Ga66": 2.68}, "broken_bonds_angstrom": {"Ga49–As63": 3.1}}, {"eV_higher": 0.53, "net_spin_moment_mu_B": 0, "new_bonds_angstrom": {"Ga49–Ga66": 2.57, "Ga49–Ga69": 2.59}, "broken_bonds_angstrom": {"As41–Ga49": 3.03, "As47–Ga49": 2.99}}]}}, {"charge": "−2", "formation_energy_eV": {"HSE06": 5.56, "HISS": 6.53, "r²SCAN": 4.91}, "in_HSE06": {"net_spin_moment_mu_B": 1, "atoms": [{"atom": "Ga49", "bonds_angstrom": {"As63": 2.425, "Ga66": 2.477, "As47": 2.481, "As41": 2.514}, "bond_angles_degrees": [104.7, 107.4, 107.4, 111.3, 111.9, 113.7], "iao_charge": -0.02, "iao_charge_in_the_clean_stack": 0.08}, {"atom": "Ga66", "bonds_angstrom": {"Ga54": 2.471, "Ga49": 2.477, "Ga69": 2.641}, "bond_angles_degrees": [104.0, 104.7, 111.5], "iao_charge": 0.01, "iao_charge_in_the_clean_stack": 0.08}, {"atom": "Ga69", "bonds_angstrom": {"As73": 2.447, "As77": 2.449, "As61": 2.487, "Ga66": 2.641}, "bond_angles_degrees": [107.4, 108.4, 108.5, 108.5, 110.6, 113.4], "iao_charge": 0.04, "iao_charge_in_the_clean_stack": 0.08}, {"atom": "Ga54", "bonds_angstrom": {"As62": 2.428, "Ga66": 2.471, "As42": 2.482, "As45": 2.516}, "bond_angles_degrees": [105.0, 107.4, 107.6, 111.3, 112.0, 113.3], "iao_charge": -0.02, "iao_charge_in_the_clean_stack": 0.08}, {"atom": "As64", "bonds_angstrom": {"Ga50": 2.431, "Ga56": 2.433, "Ga72": 2.474}, "bond_angles_degrees": [101.6, 101.7, 105.1], "iao_charge": -0.14, "iao_charge_in_the_clean_stack": -0.08}, {"atom": "As74", "bonds_angstrom": {"Ga86": 2.436, "Ga70": 2.441, "Ga82": 2.455}, "bond_angles_degrees": [99.9, 101.3, 103.4], "iao_charge": -0.16, "iao_charge_in_the_clean_stack": -0.08}, {"atom": "As79", "bonds_angstrom": {"Ga81": 2.428, "Ga71": 2.439, "Ga88": 2.459}, "bond_angles_degrees": [100.7, 101.4, 102.5], "iao_charge": -0.17, "iao_charge_in_the_clean_stack": -0.08}], "distances_across_the_defect_angstrom": {"Ga66–Ga54": 2.47, "Ga49–Ga66": 2.48, "Ga66–Ga69": 2.64, "Ga49–Ga69": 4.03, "Ga69–Ga54": 4.05, "Ga49–Ga54": 4.09}, "new_bonds_angstrom": {"Ga49–Ga66": 2.48, "Ga54–Ga66": 2.47, "Ga66–Ga69": 2.64}, "broken_bonds_angstrom": {"As64–Ga66": 3.47, "Ga66–As74": 3.47, "Ga66–As79": 3.5}, "largest_move_of_a_host_atom_angstrom": {"within 5 Å": 2.17, "beyond": 0.21}, "hirshfeld_spins": {"Ga66": 0.19, "Ga69": 0.17, "As64": 0.06, "Ga49": 0.05}, "hyperfine_couplings_MHz": [{"atom": "Ga69", "isotope": "Ga-69", "isotropic": 311.2, "principal_values": [254.2, 255.7, 423.6]}, {"atom": "Ga66", "isotope": "Ga-69", "isotropic": -152.2, "principal_values": [-219.5, -217.4, -19.7]}, {"atom": "As64", "isotope": "As-75", "isotropic": 138.5, "principal_values": [116.1, 117.3, 182.3]}, {"atom": "Ga49", "isotope": "Ga-69", "isotropic": 151.1, "principal_values": [135.9, 138.2, 179.2]}], "localised_orbitals": [{"eV": 0.16, "spin": "up", "filling": 1.0, "share_on_the_near_atoms": 0.54, "largest_shares": {"As79": 0.1, "Ga66": 0.09, "As74": 0.09, "Ga54": 0.07}}, {"eV": 0.23, "spin": "down", "filling": 1.0, "share_on_the_near_atoms": 0.56, "largest_shares": {"Ga66": 0.11, "As79": 0.09, "Ga54": 0.08, "Ga49": 0.08}}, {"eV": 0.42, "spin": "up", "filling": 1.0, "share_on_the_near_atoms": 0.57, "largest_shares": {"Ga66": 0.1, "As64": 0.1, "Ga69": 0.09, "As74": 0.03}}, {"eV": 0.99, "spin": "down", "filling": 0.0, "share_on_the_near_atoms": 0.68, "largest_shares": {"Ga66": 0.17, "Ga69": 0.16, "Ga49": 0.05, "As64": 0.05}}], "included_correction_for_periodic_images_eV": 0.07, "near_atoms_angstrom": {"Ga66": [-0.19, 0.21, 0.13], "Ga49": [-1.54, -1.35, -1.25], "Ga54": [1.35, 1.55, -1.26], "Ga69": [1.38, -1.38, 1.53], "As74": [-0.11, 2.61, 2.64], "As79": [-2.63, 0.13, 2.64], "As64": [-2.65, 2.66, 0.08], "As41": [-0.07, -2.75, -2.74], "As45": [2.76, 0.08, -2.74], "As61": [2.78, -2.78, 0.03], "As47": [-2.89, 0.03, -2.81], "As42": [-0.02, 2.9, -2.82], "As77": [2.85, 0.04, 2.88], "As73": [-0.03, -2.86, 2.88], "As63": [-2.91, -2.86, 0.05], "As62": [2.87, 2.92, 0.04], "Ga37": [1.37, -1.37, -4.17], "Ga81": [-1.49, -1.37, 4.18], "Ga71": [-4.2, -1.36, 1.52], "Ga70": [1.36, 4.2, 1.52], "Ga86": [1.37, 1.49, 4.22], "Ga56": [-4.23, 1.51, -1.36], "Ga50": [-1.5, 4.24, -1.36], "Ga82": [-1.34, 4.13, 4.12], "Ga88": [-4.14, 1.33, 4.16], "Ga72": [-4.15, 4.15, 1.37]}}, "change of HSE06's formation energy in a cell of twice the area, eV": 0.25, "higher_forms_without_the_electronic_search": {"HSE06": [{"eV_higher": 0.25, "net_spin_moment_mu_B": 1, "new_bonds_angstrom": {"Ga49–Ga66": 2.72}}], "r²SCAN": [{"eV_higher": 0.21, "net_spin_moment_mu_B": 1, "new_bonds_angstrom": {"Ga49–Ga54": 2.41, "Ga49–Ga66": 2.47, "Ga49–Ga69": 2.47}, "broken_bonds_angstrom": {"As41–Ga49": 3.71, "As47–Ga49": 3.71, "Ga49–As63": 3.78}}, {"eV_higher": 0.36, "net_spin_moment_mu_B": 1, "new_bonds_angstrom": {"Ga66–Ga69": 2.79}}]}}, {"charge": "−3", "formation_energy_eV": {"HSE06": 6.28, "HISS": 7.35, "r²SCAN": 5.42}, "in_HSE06": {"net_spin_moment_mu_B": 0, "atoms": [{"atom": "Ga49", "bonds_angstrom": {"Ga66": 2.413, "As63": 2.449, "As47": 2.467, "As41": 2.517}, "bond_angles_degrees": [105.3, 106.0, 106.8, 111.2, 112.7, 114.1], "iao_charge": -0.03, "iao_charge_in_the_clean_stack": 0.08}, {"atom": "Ga66", "bonds_angstrom": {"Ga49": 2.413, "Ga54": 2.415, "Ga69": 2.418}, "bond_angles_degrees": [112.2, 113.9, 113.9], "iao_charge": -0.04, "iao_charge_in_the_clean_stack": 0.08}, {"atom": "Ga69", "bonds_angstrom": {"Ga66": 2.418, "As77": 2.455, "As73": 2.455, "As61": 2.526}, "bond_angles_degrees": [104.5, 106.0, 106.2, 112.5, 113.2, 113.5], "iao_charge": -0.03, "iao_charge_in_the_clean_stack": 0.08}, {"atom": "Ga54", "bonds_angstrom": {"Ga66": 2.415, "As62": 2.452, "As42": 2.47, "As45": 2.519}, "bond_angles_degrees": [105.4, 106.1, 106.9, 111.2, 112.7, 113.9], "iao_charge": -0.03, "iao_charge_in_the_clean_stack": 0.08}, {"atom": "As64", "bonds_angstrom": {"Ga50": 2.427, "Ga56": 2.429, "Ga72": 2.453}, "bond_angles_degrees": [101.2, 101.2, 104.4], "iao_charge": -0.17, "iao_charge_in_the_clean_stack": -0.08}, {"atom": "As74", "bonds_angstrom": {"Ga86": 2.437, "Ga82": 2.441, "Ga70": 2.445}, "bond_angles_degrees": [99.8, 102.0, 102.9], "iao_charge": -0.17, "iao_charge_in_the_clean_stack": -0.08}, {"atom": "As79", "bonds_angstrom": {"Ga81": 2.429, "Ga71": 2.444, "Ga88": 2.447}, "bond_angles_degrees": [100.6, 102.1, 102.2], "iao_charge": -0.17, "iao_charge_in_the_clean_stack": -0.08}], "distances_across_the_defect_angstrom": {"Ga49–Ga66": 2.41, "Ga66–Ga54": 2.42, "Ga66–Ga69": 2.42, "Ga49–Ga54": 4.01, "Ga49–Ga69": 4.05, "Ga69–Ga54": 4.05}, "new_bonds_angstrom": {"Ga49–Ga66": 2.41, "Ga54–Ga66": 2.42, "Ga66–Ga69": 2.42}, "broken_bonds_angstrom": {"As64–Ga66": 3.79, "Ga66–As74": 3.72, "Ga66–As79": 3.73}, "largest_move_of_a_host_atom_angstrom": {"within 5 Å": 2.48, "beyond": 0.2}, "localised_orbitals": [{"eV": 0.39, "spin": "both", "filling": 1.0, "share_on_the_near_atoms": 0.57, "largest_shares": {"Ga66": 0.11, "Ga54": 0.08, "Ga49": 0.08, "As79": 0.08}}, {"eV": 0.63, "spin": "both", "filling": 1.0, "share_on_the_near_atoms": 0.58, "largest_shares": {"Ga66": 0.11, "As64": 0.11, "Ga69": 0.09, "Ga49": 0.03}}], "included_correction_for_periodic_images_eV": 0.19, "near_atoms_angstrom": {"Ga66": [0.02, -0.02, 0.02], "Ga49": [-1.52, -1.31, -1.32], "Ga54": [1.32, 1.52, -1.32], "Ga69": [1.34, -1.34, 1.55], "As74": [-0.11, 2.6, 2.66], "As79": [-2.62, 0.13, 2.66], "As64": [-2.66, 2.66, 0.1], "As41": [-0.07, -2.77, -2.77], "As45": [2.78, 0.07, -2.77], "As61": [2.78, -2.78, 0.07], "As63": [-2.88, -2.84, 0.03], "As62": [2.84, 2.89, 0.02], "As47": [-2.92, 0.04, -2.84], "As42": [-0.04, 2.92, -2.84], "As77": [2.88, 0.01, 2.91], "As73": [0.0, -2.89, 2.91], "Ga37": [1.38, -1.38, -4.17], "Ga81": [-1.48, -1.38, 4.17], "Ga71": [-4.18, -1.35, 1.51], "Ga70": [1.36, 4.19, 1.51], "Ga86": [1.39, 1.48, 4.21], "Ga56": [-4.23, 1.52, -1.35], "Ga50": [-1.52, 4.24, -1.35], "Ga82": [-1.32, 4.14, 4.12], "Ga88": [-4.14, 1.32, 4.16], "Ga72": [-4.16, 4.16, 1.34]}}, "change of HSE06's formation energy in a cell of twice the area, eV": 0.21, "higher_forms_without_the_electronic_search": {"r²SCAN": [{"eV_higher": 0.35, "net_spin_moment_mu_B": 0, "new_bonds_angstrom": {"Ga49–Ga54": 2.4, "Ga49–Ga66": 2.39, "Ga49–Ga69": 2.39}, "broken_bonds_angstrom": {"As41–Ga49": 3.82, "As47–Ga49": 3.82, "Ga49–As63": 3.83}}]}}], "to_add_to_HSE06's_formation_energies_eV": {"with As from GaAs that is in equilibrium with the element Ga": -0.93}, "charges_tried_and_not_held": {"r²SCAN": {"−4": "an electron lay in the stack's own empty states, wholly or in part"}}, "agreement_of_the_functionals": {"formation_energies_of_one_sign": "7 of 7"}, "run_times": ["r²SCAN relaxation in our DFT code (192 atoms): 93 s on 16 vCPUs (AMD EPYC).", "search of the defect's forms with the learned potential PET-MAD, 2 runs (191 atoms): 108 to 170 s each on 16 vCPUs (AMD EPYC, Intel Xeon).", "r²SCAN single point with a search for lower states in our DFT code (192 atoms): 129 s on 32 vCPUs (AMD EPYC).", "r²SCAN rough single points on the proposed forms in our DFT code, 8 runs (191 atoms): 124 to 243 s each on 16 vCPUs (AMD EPYC, AMD EPYC 9755, Intel Xeon 6975P-C).", "r²SCAN relaxation in our DFT code, 71 runs (191 atoms): 11 to 58 s each on one H100.", "relaxations with a learned potential, and not DFT, 14 runs (191 atoms): 5 to 19 s each on one shared H100.", "r²SCAN single point with a search for lower states in our DFT code, 7 runs (191 atoms): 14 to 18 s each on one H100.", "HSE06 relaxation in our DFT code (192 atoms): 200 s on 32 vCPUs (AMD EPYC).", "HSE06 single point with a search for lower states in our DFT code (192 atoms): 57 s on one H200.", "HSE06 relaxation in our DFT code, 17 runs (191 to 384 atoms): 17 to 124 s each on one H100.", "HSE06 single point with a search for lower states in our DFT code, 18 runs (191 atoms): 48 to 78 s each on one H100.", "HISS single point with a search for lower states in our DFT code, 7 runs (191 atoms): 63 to 66 s each on one H100.", "HISS single point with a search for lower states in our DFT code (192 atoms): 77 s on one H200.", "TASK single point with a search for lower states in our DFT code, 7 runs (191 atoms): 14 to 19 s each on one H100.", "TASK single point with a search for lower states in our DFT code (192 atoms): 100 s on 32 vCPUs (AMD EPYC)."]}